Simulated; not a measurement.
{"formula": "Fe6OF11", "space_group": "Cm", "property": "electric field gradients and quadrupole couplings", "method": {"name": "r²SCAN+U (U = 2.5 eV on Fe)", "program": "dft", "known_error": "In our tests on 74 crystals, none a known magnet or with a U, 83 quadrupole couplings lay typically 10% from the measured ones, but small ones can be far off, and in four salts with nearly degenerate d orbitals Fe's Mössbauer splittings were mostly 1.6 to 3 times too large."}, "notes": ["The gradients are for atoms at rest. Vzz is the tensor's principal value of largest size. A coupling is the size of eQVzz/h, for the isotope's tabulated quadrupole moment Q (Stone, IAEA, INDC(NDS)-0833, 2021). A site's number counts its element's sites in the structure's order.", "The gradients are those of the magnetic state, whose order, uneven filling of the orbitals or slight distortion can give a site a gradient or an asymmetry that the structure's symmetry forbids. Where it makes a site's atoms differ, the largest is given. An NQR line leaves out the hyperfine field of that order, which would split it.", "The remaining notes are on the crystal's structure and ground state.", "In our tests on five chlorides and bromides, the gap in r²SCAN with a U was up to 1.5 eV too narrow. We have tested no fluoride, whose gap may be several eV too narrow.", "r²SCAN+U can choose the wrong magnetic order, or give one to a crystal that really has none."], "caution": "Some of these results are doubtful; see the notes after them.", "values": {"sites": {"Fe1": {"Vzz_1e21_V_per_m2": 16.9, "asymmetry": 0.48}, "Fe2": {"Vzz_1e21_V_per_m2": 12.2, "asymmetry": 0.27}, "Fe3": {"Vzz_1e21_V_per_m2": -9.27, "asymmetry": 0.49}, "Fe4": {"Vzz_1e21_V_per_m2": 18.4, "asymmetry": 0.17}, "Fe5": {"Vzz_1e21_V_per_m2": 17.3, "asymmetry": 0.2}, "Fe6": {"Vzz_1e21_V_per_m2": 14.8, "asymmetry": 0.35}, "O": {"Vzz_1e21_V_per_m2": -3.51, "asymmetry": 0.59, "Vzz_axis": "along b", "isotope": "17O", "quadrupole_coupling_size_MHz": 2.17, "highest_NQR_line_MHz": 0.616}, "F1": {"Vzz_1e21_V_per_m2": 6.8, "asymmetry": 0.94}, "F2": {"Vzz_1e21_V_per_m2": -6.9, "asymmetry": 0.52}, "F3": {"Vzz_1e21_V_per_m2": -6.81, "asymmetry": 0.47}, "F4": {"Vzz_1e21_V_per_m2": -6.11, "asymmetry": 0.58}, "F5": {"Vzz_1e21_V_per_m2": -6.2, "asymmetry": 0.54}, "F6": {"Vzz_1e21_V_per_m2": -6.08, "asymmetry": 0.56}, "F7": {"Vzz_1e21_V_per_m2": -6.11, "asymmetry": 0.77}, "F8": {"Vzz_1e21_V_per_m2": -6.55, "asymmetry": 0.93}}}, "structure": {"cell": {"a": 9.286, "b": 6.693, "c": 7.378, "beta": 109.35}, "sites": [["Fe", "2a", 0, 0, 0], ["Fe", "2a", 0.003, 0, 0.4813], ["Fe", "2a", 0.3074, 0, 0.3239], ["Fe", "2a", 0.3319, 0, 0.8219], ["Fe", "2a", 0.6607, 0, 0.1573], ["Fe", "2a", 0.6655, 0, 0.6528], ["O", "2a", 0.1054, 0, 0.2953], ["F", "2a", 0.2475, 0, 0.0373], ["F", "2a", 0.4206, 0, 0.6074], ["F", "2a", 0.5454, 0, 0.3462], ["F", "2a", 0.7645, 0, 0.9587], ["F", "2a", 0.9001, 0, 0.6871], ["F", "4b", 0.0005, 0.2993, 0.9796], ["F", "4b", 0.1649, 0.2042, 0.6651], ["F", "4b", 0.3274, 0.2958, 0.3244]], "relaxed_in": "r²SCAN+U (U = 2.5 eV on Fe)", "starting_structure": "a calculated one from the Alexandria database"}, "ground_state": {"method": "r²SCAN+U", "program": "dft", "energy_above_hull_meV_per_atom": 24, "magnetic_order": "ferrimagnetic"}, "notes_on_the_results": {"notes": ["By Löwdin's projections, O's p orbital along the axis of Vzz holds 1.79 electrons, and the two across it 1.70 each on average. These counts move charge from anions to cations, so they compare only between sites with like neighbours, and to about 0.03 electron. In our tests an imbalance of under 0.2 electron followed the gradient poorly.", "Where the asymmetry is near 1, Vzz's sign and axis say little.", "The remaining notes are on the crystal's structure and ground state.", "The electrons with a U may settle in several states, and this is the lowest that a search found in this cell."]}, "run_times": {"this_property": ["r²SCAN+U single point with electric field gradients (18 atoms, 192 k-points, spin-polarised): 62 s on 16 vCPUs (AMD EPYC).", "r²SCAN+U single point (18 atoms, 192 k-points, spin-polarised): 64 s on 16 vCPUs (AMD EPYC).", "Together these used 34 vCPU-minutes."]}}